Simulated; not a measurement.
{"material": "amorphous Al₂SiO₅", "defect": "La in place of Al", "method": "These results are calculated by density functional theory, in the hybrid HSE06 unless a key names another functional. The film is modelled by 6 periodic cells, with no surface, which were chosen from 8 for a low energy, a wide gap and few dangling bonds. First the learned potential PET-MAD-S 1.6 quenched them from the melt at about 70 K/ps, with springs to keep hot anions from pairing. r²SCAN then aged each by keeping whichever of over 100 local disturbances lowered it, and r²SCAN+rVV10 relaxed it to zero stress. Plain r²SCAN then relaxed its atoms once more. Each site is a random Al atom of a cell. The film only relaxes about the defect, and isn't melted or annealed with it, so an impurity that was there during growth may be bonded otherwise. Our plane-wave PAW DFT code relaxed each charge at fixed volume and spin, first in r²SCAN (500 eV) from distorted starts and from the neighbouring charges' structures, and then in HSE06 (450 eV) from the best of those, at the k-point (¼, ¼, ¼), with Γ too for the band edges. Spin–orbit coupling and zero-point motion are left out. Charged cells have Kumagai and Oba's correction, and vertical levels that of Gake et al., both in our own code, with the film's dielectric constants from perturbation theory in r²SCAN, at Γ in one to three of its cells.", "known_error": "In our tests, mostly on vacancies, H and main-group guests in oxides and nitrides, a site's thermodynamic level in HSE06 moved by 0.05 eV in VASP at the same structures (root mean square), by 0.2 in a cell four times as large, and by 0.2 with 60% more starts, which moved a mean of six sites by 0.1. Most hardly moved, and a few by 1 eV or more. Those starts moved HSE06's vertical levels by 0.4 eV, and formation energies in both HSE06 and r²SCAN by 0.2, apart from two sites in Si₃N₄. Where we compared them, HSE06's gaps of such cells lay from about 1.5 eV under measured ones (SiO₂ and AlN) to about 1 over (Nb₂O₅), so whether a level near an edge is in a real film's gap isn't settled.", "check_against_measurements": "In HSE06, eleven vertical levels in amorphous oxides were 0.9 eV from measured absorption, photoemission and detrapping energies (root mean square), which misses our bar of 0.6, though an absorption also has the attraction that these leave out. The error in a change was 1.2 eV, against 2.1 for predicting none. HSE06's thermodynamic levels in two silicate glasses failed against redox potentials in melts: under 80% of pairs were in order, and changes were worse than predicting none. A melt compensates each charge and these cells don't, and the errors follow the defect's charge, by about 1 eV for each unit.", "warnings": ["Some of these results are doubtful; see the notes after them."], "definitions": "A level is the Fermi level at which two relaxed charges are equal in energy, whatever barrier lies between them. A vertical level keeps the atoms of its first charge, and has no attraction between electron and hole. Each method's edges are its own highest filled and lowest empty levels of the same cell with nothing added. They can be tail states, and they and the film's own traps can lie on the miscoordinated atoms that a fast quench leaves. U is the level at which a charge gains an electron less that at which it loses one. It is given only at sites where every carrier is on or beside the defect, and the spin on the La changes in both steps with no bond between anions made or broken, so its mean needn't be the difference of the mean levels. A carrier counts as spread if under about half of it lies in a sphere of 15 atoms' volume. So small a cell can't hold a shallow, hydrogen-like state. A state with no unpaired electron is spin-restricted. Each method has its own state of each charge, which is the lowest that it found, except that one with a spread carrier has to be 0.7 eV lower to count, and one with a carrier trapped elsewhere 0.5 eV. Charges that weren't tried can be lower, as the film itself can trap further carriers. A bond is any contact within 0.45 Å of the covalent radii's sum that no third atom bridges at over 80°. Formation energies have the Fermi level at the method's own valence edge, and exchange atoms with double hcp La and fcc Al. They leave out what the glass itself gained, where undoing the defect shows a gain. If the La held all the change, its formal valence would be the charge plus 3.", "charges_tried": ["+1", "0", "−1"], "sites": 6, "levels": [{"charges": "+1/0", "above_valence_edge_in_hse06_ev": {"mean": 0.5, "standard_deviation": 0.34, "sites": 6}, "below_conduction_edge_in_hse06_ev": {"mean": 5.24, "standard_deviation": 0.34, "sites": 6}, "above_valence_edge_by_site_in_hse06_ev": [0.17, 1.07, 0.45, 0.46, 0.66, 0.17], "above_valence_edge_where_all_carriers_are_on_or_beside_the_defect_in_hse06_ev": {"mean": 0.38, "standard_deviation": 0.21, "sites": 5}, "above_valence_edge_in_r2scan_ev": {"mean": -0.14, "standard_deviation": 0.26, "sites": 6}, "notes_on_hse06": ["At 5 of the 6 sites the spin changes on the atoms beside the La, and hardly on the La itself.", "At 1 of the 6 sites a carrier lies mainly on the film's atoms beyond the defect's first neighbours at charge +1, in a trap that the film has anyway or that the defect made."]}, {"charges": "0/−1", "above_valence_edge_in_hse06_ev": {"mean": 5.42, "standard_deviation": 0.33, "sites": 6}, "below_conduction_edge_in_hse06_ev": {"mean": 0.31, "standard_deviation": 0.31, "sites": 6}, "above_valence_edge_by_site_in_hse06_ev": [5.38, 5.96, 5.42, 5.27, 5.56, 4.95], "above_valence_edge_where_all_carriers_are_on_or_beside_the_defect_in_hse06_ev": {"mean": 4.95, "sites": 1}, "above_valence_edge_in_r2scan_ev": {"mean": 4.49, "standard_deviation": 0.33, "sites": 6}, "notes_on_hse06": ["At 5 of the 6 sites a carrier lies mainly on the film's atoms beyond the defect's first neighbours at charge −1, in a trap that the film has anyway or that the defect made.", "At 1 of the 6 sites it lies above the conduction edge, so charge −1 is at best metastable."]}], "vertical_levels": [{"from_charge": "+1", "to_charge": "0", "above_valence_edge_in_hse06_ev": {"mean": 2.67, "standard_deviation": 0.53, "sites": 5}, "below_conduction_edge_in_hse06_ev": {"mean": 3.07, "standard_deviation": 0.49, "sites": 5}, "above_valence_edge_by_site_in_hse06_ev": [2.32, null, 3.1, 2.57, 3.32, 2.03], "notes_on_hse06": ["At 1 of the 6 sites there is no value, as a carrier lay away from the defect, the orbital nearest the gap wasn't the defect's, the changed state wasn't found on it, or a calculation failed. The mean leaves such sites out."]}, {"from_charge": "−1", "to_charge": "0", "above_valence_edge_in_hse06_ev": {"mean": 2.82, "sites": 1}, "below_conduction_edge_in_hse06_ev": {"mean": 2.75, "sites": 1}, "above_valence_edge_by_site_in_hse06_ev": [null, null, null, null, null, 2.82], "notes_on_hse06": ["At 5 of the 6 sites there is no value, as a carrier lay away from the defect, the orbital nearest the gap wasn't the defect's, the changed state wasn't found on it, or a calculation failed. The mean leaves such sites out."]}], "states_in_hse06": [{"charge": "+1", "sites_by_where_its_carriers_lie": {"on or beside the defect": 5, "some trapped elsewhere in the film": 1}, "sites_where_it_is_the_lowest_of_the_charges_tried_somewhere_in_the_gap": 6, "sites_by_unpaired_electrons": {"1": 6}, "sites_by_element_with_most_spin": {"O": 6}, "the_guests_spin_and_bonds_are_of": "the 5 of these sites with no carrier elsewhere", "spin_on_the_added_La_where_the_state_has_unpaired_electrons": {"mean": -0.01, "standard_deviation": 0.0, "sites": 5}, "bonds_of_the_added_La": {"O": {"mean_number": 7.0, "mean_length_angstrom": 2.57}}, "formation_energy_in_r2scan_ev": {"mean": -0.63, "standard_deviation": 0.51, "sites": 6}}, {"charge": "0", "sites_where_it_is_the_lowest_of_the_charges_tried_somewhere_in_the_gap": 6, "sites_by_unpaired_electrons": {"0": 6}, "bonds_of_the_added_La": {"O": {"mean_number": 7.0, "mean_length_angstrom": 2.57}}, "formation_energy_in_r2scan_ev": {"mean": -0.77, "standard_deviation": 0.41, "sites": 6}}, {"charge": "−1", "sites_by_where_its_carriers_lie": {"some trapped elsewhere in the film": 5, "on or beside the defect": 1}, "sites_where_it_is_the_lowest_of_the_charges_tried_somewhere_in_the_gap": 5, "sites_by_unpaired_electrons": {"1": 6}, "sites_by_element_with_most_spin": {"Al": 6}, "the_guests_spin_and_bonds_are_of": "the 1 of these sites with no carrier elsewhere", "spin_on_the_added_La_where_the_state_has_unpaired_electrons": {"mean": 0.17, "sites": 1}, "bonds_of_the_added_La": {"O": {"mean_number": 6.0, "mean_length_angstrom": 2.5}, "Al": {"mean_number": 1.0, "mean_length_angstrom": 3.71}}, "formation_energy_in_r2scan_ev": {"mean": 3.72, "standard_deviation": 0.5, "sites": 6}}], "film": {"cells": 6, "atoms_in_a_cell": {"Al": 28, "O": 70, "Si": 14}, "atoms_of_all_its_cells_by_number_of_bonds_in_r2scan": {"Al": {"4": 94, "5": 68, "6": 6}, "O": {"2": 172, "3": 244, "4": 4}, "Si": {"4": 80, "5": 4}}, "density_in_r2scan_rvv10_g_per_cm3": 2.79, "static_dielectric_constant_in_r2scan": 6.5, "electronic_dielectric_constant_in_r2scan": 2.54, "gap_in_hse06_ev": 5.74, "gap_in_r2scan_ev": 4.6, "cells_found_to_trap_one_hole_stably_with_nothing_added_in_hse06": "6 of 6", "level_of_that_hole_above_valence_edge_in_hse06_ev": {"mean": 0.53, "standard_deviation": 0.25, "sites": 6}, "cells_found_to_trap_one_electron_stably_with_nothing_added_in_hse06": "3 of 6"}, "notes_on_the_results": {"warnings": ["HSE06 often shares a hole between two O in silica, as at five of our six sites of Al there, where spin resonance finds it on one."]}, "run_times": ["a batch of r²SCAN relaxations in our DFT code, 91 runs (112 atoms): 13 to 616 s each on 16 vCPUs (AMD EPYC).", "a batch of r²SCAN single points in our DFT code, 6 runs (112 atoms): 9 to 12 s each on 16 vCPUs (AMD EPYC).", "a batch of HSE06 relaxations in our DFT code, 34 runs (112 atoms): 59 to 1,410 s each on 16 vCPUs (AMD EPYC).", "a batch of HSE06 single points in our DFT code, 11 runs (112 atoms): 20 to 222 s each on 16 vCPUs (AMD EPYC)."]}